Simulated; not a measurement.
{"material": "amorphous Ge₄₇Te₅₃", "nominal_atomic_percent": {"Ge": 47.0, "Te": 53.0}, "how_its_cells_were_made": "A learned potential (a NEP) cooled 6 melts of about 100 atoms (starting temperature 1200 K) at 0.7 to 2.1 K/ps, under 0.3 GPa, and another, PET-MAD, annealed them. VASP, in r²SCAN+rVV10 without spin, then relaxed each glass's atoms and volume at 0 K. The melts were cooled under a load, which was chosen to bring six trial glasses near their measured densities. So fast a quench leaves more disorder than a real glass has, and the composition may really crystallise or unmix.", "cells": 6, "density": {"method": "The volume that VASP's r²SCAN+rVV10 gave after the learned potential's quench.", "known_error": "It was about 4% under the measured density in 32 chalcogenide glasses and films.", "g_per_cm3": 5.51}, "thermal_conductivity": {"method": "Calculated by the harmonic theory of Allen and Feldman, in r²SCAN+rVV10 without spin, by our plane-wave PAW DFT code. That relaxed each cell's atoms again at its volume, to 0.003 eV/Å, and found its force constants by perturbation theory, at 300 eV and Γ. They were interpolated to 4×4×4 wavevectors. The long-ranged forces of the Born charges are left out in every cell, where the filled and empty levels at that k-point, which may be a defect's, lie within 0.5 eV, and the levels there are smeared by 0.05 eV. A mode's diffusivity sums its couplings to the others by the heat flux, and we gave that sum's delta function a Gaussian's standard deviation of 0.31 to 0.33 meV, which is four spacings of the lower half of the modes. The modes have Bose–Einstein statistics, and the structure is frozen at every temperature. Anharmonicity, the long free paths of sound waves, any electrons' heat and a film's interfaces are left out.", "known_error": "It usually reads low, and it failed its check on changes. For about 35 chalcogenide glasses and films at room temperature, it gave a median of about 0.75 of the measured value, and 0.6 to 1.15 for eight in ten. Most bulk selenides read about 0.7, as did Ge₂Sb₂Te₅, the best-measured film, while one laboratory's films and two Te-rich glasses mostly read high. It followed the changes among bulk Ge–Ga–Se glasses, but among like tellurides it did worse than assuming none. Other temperatures are unchecked, and many such glasses soften or crystallise below 600 K.", "numerical_tests": "In tests on about ten chalcogenide cells, another k-point moved the value at 300 K by up to 4%, and the recommended 500 eV by about 1% at most. Leaving out the Born charges' forces lowered it by 2 to 6%. VASP's force constants, with our own sum, gave 7% more in one cell. Twice the atoms moved GeSe₂'s by −1 ± 3%.", "cautions": ["Some of these results are doubtful; see the notes after them."], "at_300_k_w_per_m_k": 0.167, "its_standard_error_over_the_cells": 0.005, "by_cell_at_300_k_w_per_m_k": {"1": 0.178, "2": 0.149, "3": 0.175, "4": 0.176, "5": 0.16, "6": 0.168}, "thermal_diffusivity_at_300_k_mm2_per_s": 0.128, "by_temperature_w_per_m_k": {"100 K": 0.156, "150 K": 0.163, "200 K": 0.165, "250 K": 0.167, "300 K": 0.167, "400 K": 0.168, "500 K": 0.169, "600 K": 0.169}, "notes_on_the_results": {"cautions": ["In cells 2 and 3, some interpolated modes away from Γ are imaginary, and are left out."]}}, "minimum_thermal_conductivity": {"method": "Cahill and Pohl's formula, for comparison, with the speeds of sound from Voigt's averages of VASP's r²SCAN+rVV10 elastic constants. For those a learned potential proposed how the ions follow a strain.", "known_error": "It reads high. For about 35 chalcogenides, the value at 300 K was a median 1.3 times the measured one, and 1.1 to 2.1 for eight in ten. Such cells' Young's moduli average about 14% under the measured ones, so the speeds are probably a little low.", "longitudinal_and_transverse_speeds_km_per_s": [2.49, 1.35], "at_300_k_w_per_m_k": 0.29, "at_high_temperature_w_per_m_k": 0.3}, "thermodynamics": {"method": "Our harmonic sums over the same r²SCAN+rVV10 modes of our DFT code, at constant volume.", "known_error": "They weren't checked against measurements. They leave out anharmonicity, expansion, the glass transition and the configurational entropy.", "heat_capacity_j_per_g_k": {"100 K": 0.193, "150 K": 0.218, "200 K": 0.229, "250 K": 0.235, "300 K": 0.238, "400 K": 0.241, "500 K": 0.242, "600 K": 0.243}, "vibrational_entropy_at_300_k_j_per_k_and_mole_of_atoms": 45.8, "zero_point_energy_mev_per_atom": 20.7}, "vibrations": {"method": "Our sums over the same harmonic r²SCAN+rVV10 modes and Allen–Feldman diffusivities of our DFT code, with the cells pooled. A participation ratio is 1 where all atoms share a mode's energy equally.", "known_error": "They weren't checked against measurements. In four cells of various glasses, VASP's wavenumbers agreed within about 5 cm⁻¹ (root mean square). So small a cell describes the lowest band poorly, and overstates a localised mode's participation ratio.", "columns": ["per cent of the modes", "their mean diffusivity in mm²/s", "per cent of the conductivity at 300 K", "their mean participation ratio at Γ"], "by_wavenumber_per_cm": {"0 to 20": [2.3, 0.604, 11.0, 0.35], "20 to 40": [9.7, 0.311, 24.2, 0.47], "40 to 60": [14.5, 0.216, 25.2, 0.48], "60 to 80": [14.9, 0.157, 18.7, 0.48], "80 to 100": [9.8, 0.099, 7.7, 0.37], "100 to 120": [6.5, 0.055, 2.8, 0.22], "120 to 140": [7.3, 0.053, 3.0, 0.23], "140 to 160": [8.6, 0.045, 3.0, 0.22], "160 to 180": [8.6, 0.039, 2.5, 0.2], "180 to 200": [6.8, 0.019, 1.0, 0.11], "200 to 220": [5.8, 0.012, 0.5, 0.08], "220 to 240": [3.2, 0.007, 0.2, 0.06], "240 to 260": [1.6, 0.003, 0.0, 0.03], "260 to 280": [0.3, 0.0, 0.0, 0.03], "280 to 300": [0.2, 0.0, 0.0, 0.02]}}, "notes_on_the_results": {"remarks": ["3 of the 6 melts showed Bragg peaks at first, and ended amorphous only when cooled again, faster."]}, "run_times": ["r²SCAN+rVV10 relaxation, perturbation theory and Allen–Feldman sums in our DFT code, 6 runs (100 atoms): 934 to 1,359 s each on 16 vCPUs (AMD EPYC)."]}